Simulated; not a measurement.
{"formula": "Sc2O2S", "space_group": "P6_3/mmc", "property": "point defect", "of": {"defect": "Nd on Sc's site"}, "method": {"name": "r²SCAN supercell at one k-point, searched from several starting structures in PBEsol, corrected for its size, and set against HSE06's band edges, with the 4f electrons of Nd held in the core, as many as Nd³⁺ has", "program": "VASP 6.6.1, with our DFT code for the band edges and the permittivity, and pydefect 0.10.1 for the correction", "known_error": "This sort of defect wasn't checked systematically, but donors' levels deeper than 0.1 eV were 0.4 eV from measured ones on average, and anion vacancies' 0.6 eV; any level at which the 4f shell of Nd gains or loses an electron is missing, and so is any charge that needs one; formation energies were 0.5 eV off for Schottky and Frenkel pairs, nearly all in halides, and a like calculation of neutral oxygen vacancies was 0.8 eV off."}, "notes": ["Charges from +2 to −2 were calculated, in a supercell of 90 atoms whose images lie 10.6 Å apart. There, at one mean-value k-point, away from Γ, VASP relaxed 15 defect structures with PBEsol, and then, with r²SCAN, the best at each charge that the defect held. A relaxation stops, often at its first step in the second functional, once it is predicted to gain under 4 meV more in the first or 8 meV in the second, and that gain is counted. One that runs out of steps may have up to 50 meV left. The size correction (after Kumagai and Oba) uses a static permittivity of 15.2 to 19.6 by axis.", "The 4f electrons of Nd are held in the core, so any band edge, level or trapping that they would bring is left out.", "O₂ is taken as no richer than at 1000 K and 1 bar, and all else is at 0 K.", "An electron that might trap itself beside it wasn't sought. Only the nearest neighbours are listed, so longer bonds may be left out. HSE06 often makes so wide a gap too narrow, by a few tenths of an eV or, in the widest, by over 2 eV, so levels may lie further from one edge or both than is given, and one just inside the true gap may be missed. The edges' error also passes into the formation energies of charged states, and of those with a shallow or localised carrier.", "The remaining notes are on the crystal's structure and ground state.", "The gap in r²SCAN is typically 20 to 30% too narrow, by our tests."], "values": {"host_band_gap_eV": 3.18, "stable_charges": [0], "transition_levels": [], "formation_energy_with_fermi_level_at_valence_band_top_eV": {"0": 1.1}, "formation_energy_with_fermi_level_in_mid_gap_eV": 1.1, "growth_for_these_energies": {"favours_the_defect": "most", "chemical_potentials_from_elements_at_0_K_eV": {"Nd": -1.9, "Sc": -1.67}, "in_equilibrium_with": ["solid Sc₂O₃ from the Materials Project", "solid Nd₂S₃ from the Materials Project"]}}, "structure": {"cell": {"a": 3.528, "c": 12.543}, "sites": [["Sc", "4f", "1/3", "2/3", 0.1065], ["O", "4f", "1/3", "2/3", 0.5652], ["S", "2b", 0, 0, 0.25]], "relaxed_in": "r²SCAN", "starting_structure": "a measured one from the Crystallography Open Database"}, "ground_state": {"method": "r²SCAN", "program": "our DFT code", "energy_above_hull_meV_per_atom": 0, "magnetic_order": "none"}, "notes_on_the_results": {"notes": ["Aligned by the mean electrostatic potential, HSE06's valence-band top lies 0.35 eV below r²SCAN's, and its conduction-band bottom 0.47 eV above r²SCAN's, whose gap is 2.36 eV with the supercell's settings. Unless it is said below, a deep level stays put while those edges move, so its depth changes by that edge's shift.", "The defect is neutral at every Fermi level, with no level in the gap.", "At a charge of 0, it has 4 O at 2.31 Å and 3 S at 2.77 Å, where Sc had 4 O at 2.10 to 2.15 Å and 3 S at 2.72 Å."]}, "run_times": {"this_property": ["Our DFT code, r²SCAN single point (10 atoms, 98 k-points): 7 s on 4 vCPUs (AMD EPYC).", "Our DFT code, HSE06 single point with band energies (10 atoms, 98 k-points, bands at 1 k-point): 37 s on 16 vCPUs (AMD EPYC).", "Our DFT code, r²SCAN single point with band energies (10 atoms, 192 k-points, bands at 4 k-points): 7 s on 4 vCPUs (AMD EPYC).", "Our DFT code, r²SCAN DFPT Γ-point phonons, permittivity and Born charges with their ground state (10 atoms, 98 k-points, further k-points of its own for the field's response): 21 s on 16 vCPUs (AMD EPYC).", "pydefect, finite-size charge corrections, 13 runs: 2 to 3 s each on 4 vCPUs (AMD EPYC), summing to 27 s.", "Its runs, timed or not, include those on the perfect crystal, and any on an element, but not those behind its hull of competing phases."]}}